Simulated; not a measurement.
{"formula": "ZrMn2GeC", "space_group": "Cmcm", "property": "plasma frequency and Fermi velocity", "method": {"name": "r²SCAN", "program": "The DFT code and BoltzTraP2 26.3.1", "known_error": "In our tests on 28 metals, its plasma frequencies missed the measured ones by 13% in the median and were mostly too high, most of all in the magnets Fe and FeSn, at 1.7 and 2.6 times the measured."}, "notes": ["BoltzTraP2 interpolated the bands from 350 irreducible k-points. The sums over the Fermi surface are at 300 K, without spin–orbit coupling. The plasma frequency is Drude's, unscreened. All electrons are taken to have one mean free path λ, which isn't calculated. Correlations that make electrons heavier are left out.", "These are the figures of the magnetic order that is given, and can change much with that order.", "The remaining notes are on the crystal's structure and ground state.", "r²SCAN can give a metal moments that are too large, or that the real one lacks, and can choose the wrong order."], "values": {"plasma_frequency_eV": 2.27, "rms_fermi_velocity_1e5_m_per_s": 2.57, "resistivity_times_mean_free_path_1e-16_ohm_m2": 26.4, "lowest_plasma_frequency_eV": 2.14, "highest_plasma_frequency_eV": 2.34, "resistivity_times_mean_free_path_along_best_axis_1e-16_ohm_m2": 23.3, "resistivity_times_mean_free_path_along_worst_axis_1e-16_ohm_m2": 31.1}, "structure": {"cell": {"a": 3.388, "b": 11.514, "c": 7.077}, "sites": [["Zr", "4c", 0, 0.4714, 0.25], ["Mn", "8f", 0, 0.1583, 0.0503], ["Ge", "4c", 0, 0.7439, 0.25], ["C", "4a", 0, 0, 0]], "relaxed_in": "r²SCAN", "starting_structure": "a calculated one from the Alexandria database"}, "ground_state": {"method": "r²SCAN", "program": "dft", "energy_above_hull_meV_per_atom": 132, "magnetic_order": "antiferromagnetic"}, "notes_on_the_results": {"notes": ["The plasma frequency is 2.34 eV along a, 2.31 along b and 2.14 along c, with a root mean square of 2.27. On their own k-mesh, these sums have 0.41 states per eV and atom at the Fermi level.", "The resistivity times λ is 23.3 × 10⁻¹⁶ Ω m² along a, 25.9 along b and 31.1 along c, with a harmonic mean of 26.4."]}, "run_times": {"this_property": ["r²SCAN single point with band energies, 5 runs (20 atoms, 300 k-points, spin-polarised): from 47 s to 90 s (both of those: bands at 320 k-points) on 16 vCPUs, summing to 5.5 min.", "BoltzTraP2, band interpolation and Boltzmann transport, 3 runs (20 atoms, 16 bands): from 3 s (150 irreducible k-points) to 4 s (350 irreducible k-points) on 4 vCPUs (AMD EPYC), summing to 11 s.", "Together these used 88 vCPU-minutes."]}}